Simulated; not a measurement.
{"formula": "CaGdO2", "space_group": "R-3m", "property": "altermagnetism and spin splitting", "method": {"name": "r²SCAN", "program": "dft", "known_error": "Its classing of a given order agreed with a second analysis for all 137 antiferromagnets in our tests, so it is as sure as the calculated order and structure."}, "notes": ["These values belong to the calculated collinear order, which may well not be the real one, and another order would have others.", "The remaining notes are on the crystal's structure and ground state.", "Without a U, r²SCAN can turn an insulating oxide or halide with moments into a metal.", "r²SCAN can choose the wrong magnetic order in a metal."], "caution": "The crystal's structure or ground state is in some doubt; see the notes after the results.", "structure": {"cell": {"a": 3.387, "c": 17.025}, "sites": [["Ca", "3a", 0, 0, 0], ["Gd", "3b", 0, 0, 0.5], ["O", "6c", 0, 0, 0.2521]], "relaxed_in": "r²SCAN", "starting_structure": "a calculated one from the Alexandria database"}, "values": {"is_altermagnet": false, "largest_spin_moment_within_a_sphere_μB": 6.96}, "ground_state": {"method": "r²SCAN", "program": "dft", "energy_above_hull_meV_per_atom": 111, "magnetic_order": "antiferromagnetic"}, "notes_on_the_results": {"notes": ["In the calculated order, spins are opposed in 2/3 of the Gd–Gd pairs at 3.39 Å. The real crystal's pattern can be another.", "It isn't an altermagnet, since a translation takes one spin's atoms to the other's, which makes the two spins' bands the same at every k-point. None of the orders that were searched is one.", "The remaining notes are on the crystal's structure and ground state.", "In its magnetic order, a distortion strains the crystal by up to 0.3% and shifts atoms by up to 0.01 Å, which is averaged out in the structure that is given."]}}